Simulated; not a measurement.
{"material": "amorphous In₆₄W₂₀Zn₁₆ oxide", "family": "amorphous oxide semiconductors", "design": {"base": "In", "second": "Zn", "second_percent": 16, "third": "W", "third_percent": 20, "fourth": null, "fourth_percent": 0}, "nominal_atomic_percent": {"In": 23.53, "O": 63.24, "W": 7.35, "Zn": 5.88}, "method": "One cell of this glass, which learned potentials quenched from the melt and DFT then relaxed. One cell's values scatter about the glass's. Springs kept the hot anions from pairing. So fast a quench leaves more disorder than a real glass has, and the composition may really crystallise or unmix. VASP then calculated the cells in r²SCAN+rVV10 at one k-point, without spin. A cell counts as relaxed if no force is over 0.15 eV/Å. A learned potential proposes how the ions follow a strain or a field, and directions in which it slides are pinned. That can leave one cell's modulus a fifth too high. The moduli are Voigt's averages, an upper bound. Neighbours are counted within 1.32 times the cation's usual distance to its three nearest anions, and their means are over the cations. The mean bond length averages each kind of bond's median. The formation energy is from the elements' crystals and molecules, whose runs had their own cutoff and k-meshes, with no correction. The electrons' responses are plain r²SCAN's. The spectrum is of independent electrons on a finer mesh, with the empty bands raised by HSE06's shift. Tauc's line is fitted where α is 30,000 to 200,000 per cm, and no gap is given where it ends well below the cells' lowest transitions. The index is at 633 nm, from ε∞ in a finite field, with that spectrum's dispersion.", "check_against_measurements": {"summary": "Against measurements on dense films and bulk glasses of oxides and oxynitrides, this method's mean error, and its root-mean-square error in a change, were: density 1% low and 5% (45 cases); Young's modulus 18% low and 21% (29 cases); index 1% high and 3% (34 cases); dielectric constant κ 3% low and 37% (76 cases); Tauc gap 13% low and 23% (31 cases, and 1 with no value). Over amorphous materials of all sorts, they were 1% high and 2% for 50 bond lengths, and 1% high and 13% for 53 coordination numbers. No formation energy or thermal conductivity was compared.", "properties": {"density": {"bar": "met", "least_change_taken_as_resolved": "12%"}, "Young's modulus": {"bar": "missed, with an error in a change of 21% (23% among films), against a bar of 11% and 64% for predicting no change", "least_change_taken_as_resolved": "26%"}, "refractive index": {"bar": "missed, with an error in a change of 4.1% among films, against a bar of 3.5% and 19% for predicting no change", "least_change_taken_as_resolved": "7%"}, "dielectric constant κ": {"bar": "missed, with an error in a change of 37% (45% among films), against a bar of 15% and 90% for predicting no change", "least_change_taken_as_resolved": "57%"}, "mean bond length": {"bar": "missed, with an error in a change of 2.7% among films, against a bar of 2% and 22% for predicting no change", "least_change_taken_as_resolved": "4%"}, "mean coordination number": {"bar": "missed, with an error in a change of 13% (15% among films), against a bar of 10% and 69% for predicting no change", "least_change_taken_as_resolved": "17%"}}}, "atoms_in_the_cell": {"In": 24, "O": 63, "W": 7, "Zn": 6}, "density_g_per_cm3": 6.682, "youngs_modulus_gpa": 83.955, "mean_coordination": 5.486, "mean_bond_length_angstrom": 2.089, "formation_energy_ev_per_atom": -1.878, "bulk_modulus_gpa": 78.377, "shear_modulus_gpa": 31.766, "failures": [], "structure_from_the_learned_potential": {"cubic_cell_side_angstrom": 11.137, "positions_angstrom": {"In": [[2.63, 8.09, 1.375], [8.721, 6.604, 2.733], [6.658, 1.346, 8.958], [0.742, 6.658, 3.759], [4.383, 10.432, 3.778], [7.306, 1.098, 1.763], [6.008, 6.065, 10.974], [6.845, 9.287, 9.413], [2.007, 2.236, 1.588], [4.713, 10.917, 0.136], [4.302, 9.855, 7.405], [3.398, 4.142, 4.695], [0.644, 4.439, 6.565], [4.922, 3.94, 7.921], [4.717, 7.339, 4.41], [9.577, 3.543, 3.381], [8.061, 4.604, 5.942], [1.541, 3.579, 9.594], [6.616, 6.67, 7.699], [6.342, 8.727, 2.068], [0.772, 10.639, 2.737], [0.315, 5.728, 0.63], [2.888, 1.732, 7.501], [1.828, 9.616, 5.324]], "O": [[8.227, 10.756, 5.584], [5.12, 2.811, 4.692], [1.928, 6.245, 2.049], [10.411, 0.635, 7.2], [3.199, 3.625, 6.636], [5.542, 11.002, 5.473], [2.488, 11.132, 3.808], [2.601, 0.325, 9.187], [4.692, 5.862, 9.021], [8.923, 10.988, 1.014], [5.713, 10.832, 2.233], [7.907, 10.901, 8.636], [9.874, 1.803, 4.585], [7.864, 4.88, 11.077], [0.156, 9.92, 0.791], [1.378, 8.662, 3.123], [2.058, 5.508, 8.677], [3.561, 2.942, 9.278], [7.798, 4.805, 3.728], [0.715, 7.954, 5.811], [0.597, 1.276, 10.702], [3.596, 1.475, 0.61], [5.193, 10.735, 9.109], [2.775, 3.498, 2.913], [9.688, 8.916, 7.18], [8.292, 6.777, 6.334], [6.24, 1.301, 11.114], [8.484, 8.796, 2.198], [3.213, 8.252, 8.515], [6.027, 5.122, 6.514], [2.708, 10.978, 6.666], [6.124, 8.694, 7.327], [10.175, 7.435, 1.013], [4.563, 5.514, 3.63], [3.804, 8.841, 5.461], [7.078, 7.195, 9.582], [11.001, 10.413, 4.702], [3.991, 6.917, 0.046], [0.34, 9.934, 9.247], [7.611, 2.481, 6.258], [5.117, 4.431, 0.981], [2.656, 9.953, 0.302], [10.742, 6.153, 7.391], [6.533, 8.29, 4.201], [1.707, 4.052, 0.422], [8.925, 2.262, 10.002], [0.92, 2.813, 7.816], [6.41, 3.383, 9.352], [8.782, 2.594, 1.736], [10.049, 4.334, 5.333], [10.448, 5.271, 2.491], [4.244, 8.538, 2.668], [6.798, 6.646, 1.786], [9.912, 7.243, 4.394], [1.709, 5.383, 5.068], [8.996, 9.034, 10.227], [5.264, 1.783, 7.22], [7.122, 1.402, 3.841], [10.485, 4.574, 10.181], [1.59, 7.185, 10.644], [5.882, 9.169, 0.108], [8.491, 4.623, 8.134], [0.24, 1.405, 2.193]], "W": [[9.83, 0.364, 5.566], [1.416, 10.84, 10.297], [10.1, 7.424, 6.327], [6.243, 1.664, 5.396], [9.58, 9.199, 0.735], [3.031, 6.788, 9.497], [8.751, 4.034, 9.799]], "Zn": [[3.34, 4.925, 1.695], [10.01, 1.546, 0.652], [6.173, 4.879, 2.65], [6.941, 9.362, 5.695], [4.87, 2.848, 10.909], [9.715, 10.402, 8.523]]}}, "structure_relaxed_by_dft": {"cubic_cell_side_angstrom": 11.059, "positions_angstrom": {"In": [[2.581, 8.07, 1.362], [8.471, 6.606, 3.086], [6.513, 1.255, 8.856], [0.73, 6.766, 3.722], [4.261, 10.358, 3.706], [7.134, 1.17, 1.697], [6.001, 6.188, 10.904], [6.899, 9.15, 9.318], [1.79, 2.498, 1.473], [4.6, 10.652, 0.09], [4.304, 9.681, 7.318], [3.361, 4.014, 4.481], [0.778, 4.426, 6.475], [4.828, 3.888, 7.751], [4.689, 7.225, 4.359], [9.658, 3.498, 3.249], [8.076, 4.418, 5.883], [1.404, 3.497, 9.514], [6.592, 6.505, 7.642], [6.354, 8.676, 2.055], [0.981, 10.96, 2.785], [0.264, 5.766, 0.603], [2.814, 1.646, 7.433], [1.771, 9.552, 5.351]], "O": [[8.135, 10.572, 5.58], [5.083, 2.72, 4.681], [1.904, 6.251, 2.055], [10.306, 0.658, 7.163], [3.114, 3.519, 6.452], [5.457, 10.803, 5.438], [2.506, 0.196, 4.153], [2.714, 0.588, 9.368], [4.743, 5.786, 8.923], [8.786, 11.022, 1.052], [5.592, 10.746, 2.136], [7.852, 10.816, 8.576], [9.579, 1.83, 4.612], [7.756, 4.839, 10.915], [0.186, 10.274, 0.958], [1.477, 8.805, 3.123], [2.118, 5.351, 8.427], [3.545, 3.016, 9.262], [7.746, 4.67, 3.748], [0.765, 7.819, 5.801], [0.633, 1.639, 10.725], [2.524, 0.547, 1.167], [5.173, 10.538, 9.044], [3.201, 3.329, 2.594], [9.696, 8.811, 7.304], [8.288, 6.669, 6.279], [5.828, 1.33, 11.045], [8.495, 8.704, 2.185], [3.216, 8.073, 8.341], [6.006, 5.01, 6.39], [2.559, 10.725, 6.896], [6.111, 8.527, 7.257], [10.57, 7.727, 0.993], [4.57, 5.433, 3.528], [3.766, 8.723, 5.386], [7.199, 7.1, 9.465], [10.93, 10.439, 4.633], [3.893, 6.743, 0.045], [0.327, 10.232, 9.411], [7.507, 2.332, 6.302], [5.205, 4.445, 0.896], [2.734, 9.53, 10.939], [10.72, 6.048, 7.423], [6.632, 8.003, 4.135], [1.788, 4.248, 0.323], [8.794, 2.166, 9.916], [0.905, 2.736, 7.7], [6.436, 3.312, 9.152], [8.551, 2.688, 1.665], [10.081, 4.339, 5.234], [10.253, 5.408, 2.413], [4.261, 8.468, 2.632], [6.778, 6.585, 1.796], [9.867, 7.342, 4.429], [1.731, 5.305, 4.853], [8.979, 9.028, 10.263], [5.107, 1.674, 7.175], [7.025, 1.257, 3.805], [10.391, 4.462, 10.134], [1.522, 7.024, 10.398], [5.873, 8.938, 0.073], [8.471, 4.557, 8.014], [0.074, 1.876, 2.425]], "W": [[9.697, 0.363, 5.54], [1.53, 10.97, 10.479], [10.062, 7.341, 6.396], [6.171, 1.53, 5.366], [9.62, 9.267, 0.825], [2.987, 6.643, 9.347], [8.642, 3.945, 9.688]], "Zn": [[3.416, 5.042, 1.546], [9.876, 1.636, 0.637], [6.193, 4.74, 2.576], [6.944, 9.13, 5.628], [5.003, 3.096, 10.624], [9.692, 10.419, 8.56]]}}, "run_times": ["melt and quench on the learned potential PET-MAD-S 1.6 (with VASP's single points, to correct its pressure), 6 runs (100 to 104 atoms): 2,595 to 4,394 s each on 16 vCPUs (AMD EPYC, Intel Xeon).", "r²SCAN+rVV10 relaxation in VASP, 6 runs (100 to 104 atoms): 2,232 to 17,007 s each on 16 vCPUs (AMD EPYC, Intel Xeon).", "r²SCAN response to a field in VASP, 4 runs (100 to 104 atoms): 1,543 to 3,040 s each on 16 vCPUs (AMD EPYC, Intel Xeon).", "r²SCAN+rVV10 force constants in VASP, 4 runs (100 to 104 atoms): 1,638 to 2,622 s each on 16 vCPUs (AMD EPYC).", "r²SCAN+rVV10 elastic constants in VASP, 6 runs (100 to 104 atoms): 2,929 to 3,429 s each on 16 vCPUs (AMD EPYC, Intel Xeon).", "HSE06 levels in VASP, 4 runs (100 to 104 atoms): 342 to 502 s each on 16 vCPUs (AMD EPYC, Intel Xeon).", "r²SCAN optical spectrum in VASP, 4 runs (100 to 104 atoms): 1,151 to 3,970 s each on 16 vCPUs (AMD EPYC, Intel Xeon)."]}